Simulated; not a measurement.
{"formula": "La2RuAg", "space_group": "P4/mmm", "property": "Mössbauer parameters", "of": {"nucleus": "99Ru"}, "method": {"name": "r²SCAN", "program": "dft", "known_error": "In our tests its isomer shifts missed 11 measured ones by 0.06 mm/s on average, of a range of 1.9."}, "notes": ["The parameters are for atoms at rest. Velocities are for the γ ray of 89.4 keV. The coupling is eQVzz, for the excited level's tabulated quadrupole moment Q of +231 mb (Stone, IAEA, INDC(NDS)-0833, 2021).", "The isomer shift is against Ru metal, from the density at the nucleus by a straight line that is fitted to the measured shifts of 11 sites. Four of those are complex ions, which we calculated in salts of our own choice. We haven't compared this nucleus's calculated couplings with measured ones."], "values": {"sites": {"Ru": {"isomer_shift_mm_per_s": 0.02, "quadrupole_coupling_mm_per_s": 0.06, "Vzz_1e21_V_per_m2": 0.8, "asymmetry": 0, "Vzz_axis": "along c"}}}, "structure": {"cell": {"a": 3.536, "c": 7.987}, "sites": [["La", "2g", 0, 0, 0.2211], ["Ru", "1c", 0.5, 0.5, 0], ["Ag", "1d", 0.5, 0.5, 0.5]], "relaxed_in": "r²SCAN", "starting_structure": "a guess, made by putting other elements into a known structure and scaling its cell"}, "ground_state": {"method": "r²SCAN", "program": "dft", "energy_above_hull_meV_per_atom": 39, "magnetic_order": "none"}, "notes_on_the_results": {"notes": ["By Löwdin's projections, Ru's d orbitals hold 7.43 electrons, and dxy + dx²−y² − (dxz + dyz)/2 − dz² is −0.11, with z along the axis of Vzz. These counts move charge from anions to cations, so they compare only between sites with like neighbours, and to about 0.03 electron. A positive imbalance makes Vzz more positive, but uneven p orbitals, which aren't counted, often outweigh it."]}, "run_times": {"this_property": ["r²SCAN single point with electric field gradients (4 atoms, 9,680 k-points): 25 s on 16 vCPUs (Intel Xeon).", "r²SCAN single point with electric field gradients (4 atoms, 4,046 k-points): 26 s on 4 vCPUs (Intel Xeon).", "r²SCAN single point (4 atoms, 2,028 k-points): 16 s on 4 vCPUs (AMD EPYC).", "Together these used 9.5 vCPU-minutes."]}}